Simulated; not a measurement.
{"formula": "SrPd3Al2", "space_group": "Cmcm", "property": "electric field gradients and quadrupole couplings", "method": {"name": "r²SCAN", "program": "our DFT code", "known_error": "In our tests on 74 crystals, 83 quadrupole couplings of various elements lay typically 10% from the measured ones, and within 25% four times in five, though small ones can be far off."}, "notes": ["The gradients are for atoms at rest. Vzz is the tensor's principal value of largest size. A coupling is the size of eQVzz/h, for the isotope's tabulated quadrupole moment Q (Stone, IAEA, INDC(NDS)-0833, 2021). A site's number counts its element's sites in the structure's order."], "caution": "Some of these results are doubtful; see the notes after them.", "structure": {"cell": {"a": 10.527, "b": 8.174, "c": 5.443}, "sites": [["Sr", "4c", 0, 0.181, 0.25], ["Pd", "4c", 0, 0.5652, 0.25], ["Pd", "8g", 0.2014, 0.7771, 0.25], ["Al", "8e", 0.2988, 0, 0]], "relaxed_in": "r²SCAN", "starting_structure": "a calculated one from the Alexandria database"}, "values": {"sites": {"Sr": {"Vzz_1e21_V_per_m2": -3.78, "asymmetry": 0.63, "isotope": "87Sr", "quadrupole_coupling_size_MHz": 27.9, "highest_NQR_line_MHz": 4.5}, "Pd1": {"Vzz_1e21_V_per_m2": 4.33, "asymmetry": 0.04, "isotope": "105Pd", "quadrupole_coupling_size_MHz": 69.1, "highest_NQR_line_MHz": 20.7}, "Pd2": {"Vzz_1e21_V_per_m2": 5.13, "asymmetry": 0.45, "isotope": "105Pd", "quadrupole_coupling_size_MHz": 81.9, "highest_NQR_line_MHz": 23.7}, "Al": {"Vzz_1e21_V_per_m2": -0.78, "asymmetry": 0.74, "Vzz_axis": "at 26° to its shortest bond (to Pd)", "isotope": "27Al", "quadrupole_coupling_size_MHz": 2.75, "highest_NQR_line_MHz": 0.761}}}, "ground_state": {"method": "r²SCAN", "program": "our DFT code", "energy_above_hull_meV_per_atom": 49, "magnetic_order": "none"}, "notes_on_the_results": {"notes": ["By Löwdin's projections, Al's p orbital along the axis of Vzz holds 0.76 electrons, and the two across it 0.74 each on average. These counts move charge from anions to cations, so they compare only between sites with like neighbours, and to about 0.03 electron. In our tests an imbalance of under 0.2 electron followed the gradient poorly.", "The gradient at Pd1 and Pd2 is what is left of large parts that cancel. In our repeats of gradients over 0.3 × 10²¹ V/m² that passed our other checks, our DFT code's and VASP's sizes differed by over a quarter at 3 of 36 sites of Pd and 12 of 55 of Pt.", "At Sr, Pd1 and Pd2, a coarser mesh of k-points may change the gradient by up to a quarter, or by 0.04 × 10²¹ V/m² where it is small.", "The remaining notes are on the crystal's structure and ground state.", "The crystal lies 49 meV per atom above another structure of this formula, one built by analogy with a form of SrPt₃Al₂, in space group P6/mmm."]}, "run_times": {"this_property": ["Our DFT code, r²SCAN single point with electric field gradients (12 atoms, 768 k-points): 15 s on 16 vCPUs (Intel Xeon).", "Our DFT code, r²SCAN single point with electric field gradients (12 atoms, 360 k-points): 38 s on 4 vCPUs (Intel Xeon).", "Our DFT code, r²SCAN single point (12 atoms, 360 k-points): 43 s on 4 vCPUs (Intel Xeon).", "Together these used 9.4 vCPU-minutes."]}}